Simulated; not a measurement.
{"formula": "Na2HPO4·H2O", "space_group": "P-1", "property": "band gap under pressure", "method": {"name": "r²SCAN, from cells of slightly less and more volume with the shape and atoms relaxed, at 0 K", "program": "dft", "known_error": "In our tests of r²SCAN on nine mostly stiff crystals without moments, the gap's dE/d ln V was on average 1.0 eV from the measured one and its dE/dP 7 meV per GPa, though a soft crystal's error per GPa can be many times that."}, "notes": ["The remaining notes are on the crystal's structure and ground state.", "The gap in r²SCAN is typically 20 to 30% too narrow, by our tests."], "values": {"gap_slope_with_pressure_meV_per_GPa": 128, "gap_slope_with_log_volume_eV": -5.54, "least_direct_gap_slope_with_log_volume_eV": -5.52, "hydrostatic_bulk_modulus_GPa": 43.3}, "structure": {"cell": {"a": 5.547, "b": 5.689, "c": 7.894, "alpha": 103.38, "beta": 107.89, "gamma": 102.33}, "sites": [["Na", "2i", 0.0166, 0.1647, 0.2147], ["Na", "2i", 0.2329, 0.7771, 0.4301], ["H", "2i", 0.2505, 0.3623, 0.9437], ["H", "2i", 0.3007, 0.7829, 0.1156], ["H", "2i", 0.4454, 0.0719, 0.1589], ["P", "2i", 0.3695, 0.4151, 0.7057], ["O", "2i", 0.2048, 0.2682, 0.8084], ["O", "2i", 0.2715, 0.9414, 0.0992], ["O", "2i", 0.2707, 0.6413, 0.6883], ["O", "2i", 0.3038, 0.2142, 0.5203], ["O", "2i", 0.3323, 0.5058, 0.1715]], "relaxed_in": "r²SCAN", "starting_structure": "a calculated one from the Materials Project"}, "ground_state": {"method": "r²SCAN", "program": "dft", "energy_above_hull_meV_per_atom": 0, "band_gap_eV": 5.7, "magnetic_order": "none"}, "notes_on_the_results": {"notes": ["With 2% less and more volume (steps of 0.02 in ln V), and the shape and atoms relaxed, the pressure changes by +0.92 and −0.81 GPa, which is a bulk modulus of 43.3 GPa. Each 1% of volume changes a by 0.38%, b by 0.26% and c by 0.37%, and the angles too.", "The r²SCAN gap changes by +112 meV when squeezed and by −110 meV when stretched, so dE/d ln V is −5.54 eV and dE/dP is 127.8 meV per GPa.", "The least direct gap changes by +112 meV when squeezed and by −109 meV when stretched, so its dE/d ln V is −5.52 eV and its dE/dP is 127.3 meV per GPa."]}, "run_times": {"this_property": ["r²SCAN relaxation in a fixed cell, 9 runs (22 atoms, 216 k-points): from 25 s (4 steps) to 57 s (7 steps) on 16 vCPUs (AMD EPYC), summing to 6.0 min.", "r²SCAN single point with band energies, 3 runs (22 atoms, 48 k-points): from 9 s (bands at 95 k-points) to 13 s (bands at 93 k-points) on 16 vCPUs (AMD EPYC), summing to 32 s.", "Together these used 1.7 vCPU-hours."]}}